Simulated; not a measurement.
{"formula": "Sr2AuSi2", "space_group": "C2/m", "property": "plasma frequency and Fermi velocity", "method": {"name": "r²SCAN", "program": "The DFT code and BoltzTraP2 26.3.1", "known_error": "In our tests on 28 metals, its plasma frequencies missed the measured ones by 13% in the median and were mostly too high, most of all in the magnets Fe and FeSn, at 1.7 and 2.6 times the measured."}, "notes": ["BoltzTraP2 interpolated the bands from 5931 irreducible k-points. The sums over the Fermi surface are at 300 K, without spin–orbit coupling. The plasma frequency is Drude's, unscreened. All electrons are taken to have one mean free path λ, which isn't calculated. Correlations that make electrons heavier are left out."], "structure": {"cell": {"a": 11.566, "b": 4.448, "c": 11.155, "beta": 116.22}, "sites": [["Sr", "4i", 0.1043, 0, 0.4013], ["Sr", "4i", 0.2828, 0, 0.8475], ["Au", "4i", 0.444, 0, 0.1828], ["Si", "4i", 0.0336, 0, 0.9157], ["Si", "4i", 0.401, 0, 0.3957]], "relaxed_in": "r²SCAN", "starting_structure": "a calculated one from the Alexandria database"}, "values": {"plasma_frequency_eV": 2.45, "rms_fermi_velocity_1e5_m_per_s": 3.7, "resistivity_times_mean_free_path_1e-16_ohm_m2": 33.5, "lowest_plasma_frequency_eV": 1.51, "highest_plasma_frequency_eV": 3.34, "resistivity_times_mean_free_path_along_best_axis_1e-16_ohm_m2": 20.1, "resistivity_times_mean_free_path_along_worst_axis_1e-16_ohm_m2": 65.4}, "ground_state": {"method": "r²SCAN", "program": "dft", "energy_above_hull_meV_per_atom": 49, "magnetic_order": "none"}, "notes_on_the_results": {"notes": ["The plasma frequency is 3.34 eV along b, 2.12 at 18° from c and 1.51 at 18° from the normal to the bc plane, with a root mean square of 2.45. On their own k-mesh, these sums have 0.43 states per eV and atom at the Fermi level.", "The resistivity times λ is 20.1 × 10⁻¹⁶ Ω m² along b, 40.6 at 3° from [10−1] and 65.4 along [101], with a harmonic mean of 33.5."]}, "run_times": {"this_property": ["r²SCAN single point with band energies, 12 runs (10 atoms, 200 k-points): from 8 s (bands at 112 k-points) to 49 s (bands at 1,482 k-points) on 16 vCPUs, summing to 5.3 min.", "BoltzTraP2, band interpolation and Boltzmann transport, 4 runs (10 atoms, 5 bands): from 2 s (112 irreducible k-points) to 12 s (1,713 irreducible k-points) on 4 vCPUs (Intel Xeon), summing to 20 s.", "BoltzTraP2, band interpolation and Boltzmann transport (10 atoms, 5 bands, 5,931 irreducible k-points): 91 s on 32 vCPUs (AMD EPYC).", "Together these used 2.2 vCPU-hours."]}}